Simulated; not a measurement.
{"formula": "K3Ca2NpO6", "space_group": "C2/m", "property": "magnetic ordering temperature, exchange couplings and magnons", "method": {"name": "r²SCAN+U (U = 1 eV on Np) fit to collinear orders' energies, with a classical Monte Carlo", "program": "The DFT code and UppASD 6.0.2", "known_error": "Our tests had too few crystals with such spins to give its error."}, "notes": ["These values belong to the calculated collinear order, which may well not be the real one, and another order would have others.", "The couplings are from the energies of collinear orders, with the relaxed crystal held. 10 runs were made, in cells of up to 24 atoms. The k-meshes have 24 to 32 points.", "The Curie–Weiss temperature is much rougher than an ordering temperature, and can have the wrong sign where couplings compete.", "With the same couplings, quantum spins S would have mean-field and Curie–Weiss temperatures (S + 1)/S times as large as these classical ones.", "With a U the couplings and magnons may still be too strong. Classical spins order too low, which can hide that in the temperature.", "The remaining notes are on the crystal's structure and ground state.", "The ground state's moments on neptunium are the spins alone, without the orbital moments that spin–orbit coupling brings. The real moments on neptunium, and their order, may be quite different, or they may vanish.", "With spin–orbit coupling a gap in r²SCAN+U is usually too narrow, so it needn't be nearer the real one than the gap without.", "r²SCAN+U can choose the wrong magnetic order, or give one to a crystal that really has none."], "caution": "The crystal's structure or ground state is in some doubt; see the notes after the results.", "structure": {"cell": {"a": 6.026, "b": 10.383, "c": 6.465, "beta": 107.84}, "sites": [["K", "2a", 0, 0, 0], ["K", "4g", 0, 0.3279, 0], ["Ca", "4h", 0, 0.1664, 0.5], ["Np", "2d", 0, 0.5, 0.5], ["O", "4i", 0.2571, 0, 0.6884], ["O", "8j", 0.2172, 0.3477, 0.689]], "relaxed_in": "r²SCAN+U (U = 1 eV on Np)", "starting_structure": "a calculated one from the Alexandria database"}, "values": {"curie_temperature_K": null}, "ground_state": {"method": "r²SCAN+U", "program": "dft", "energy_above_hull_meV_per_atom": 0, "magnetic_order": "ferromagnetic", "kind_of_order_is_decided_in_this_method": false}, "notes_on_the_results": {"notes": ["Because of the f moments of Np, none of the figures below is given as a value.", "They are fitted to E = −Σ J e·e over pairs of unit vectors, so a positive J favours parallel spins. There are 5 couplings, out to 8.1 Å, which take in those of longer bonds. They have as many terms as there are energies, so nothing tests the fit. The spins are Np 2.0 μB, by the orders' net moments. Spin–orbit coupling is left out, and the functional describes the f moments of Np badly, so what follows may be far from the truth.", "The chief couplings in meV, each with the first atom's number of such neighbours: Np–Np +0.10 (4 at 6.00 Å), −0.02 (2 at 6.03 Å), +0.01 (2 at 6.47 Å), −0.01 (2 at 7.36 Å), +0.01 (4 at 8.12 Å).", "All of one atom's couplings add up to: Np +0.36 meV.", "In the model this order is stable against every small turn, so no spiral, canting or other order lies lower.", "In a classical Monte Carlo (UppASD) it orders at 0.84 K, against 1.4 K in mean field. The Curie–Weiss temperature is +1.4 K for these classical spins.", "Magnons, by UppASD's linear spin-wave theory without anisotropy: their band is 0.82 meV wide, and the stiffness D of ħω = Dq² is 1.3 meV Å², the geometric mean of three principal values that run from 0.45 to 5.5. That is an exchange stiffness A of 0.01 pJ/m.", "The remaining notes are on the crystal's structure and ground state.", "The magnetic order is undecided, since the lowest states are too close to rank with confidence."]}, "run_times": {"this_property": ["r²SCAN+U single point, 8 runs (24 atoms, spin-polarised): from 26 s (32 k-points) to 54 s (24 k-points) on 16 vCPUs (Intel Xeon), summing to 4.8 min.", "r²SCAN+U single point, 2 runs (24 atoms, 24 k-points, spin-polarised): 42 to 43 s each on 4 vCPUs (AMD EPYC).", "UppASD, classical Heisenberg Monte Carlo temperature scan with the model's ground state and spin waves (1 spin and 7 couplings per cell, supercells of some thousands of spins): 18 s on 16 vCPUs (AMD EPYC).", "Together these used 88 vCPU-minutes."]}}